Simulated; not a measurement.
{"formula": "HfZr3O8", "space_group": "P-1", "property": "a calculation that gave no result", "of": {"calculation": "a search for hops in a learned potential", "settings": {"ion": "O", "by": "interstitial"}}, "method": {"name": "a search for hops in a learned potential, for the crystal as relaxed in r²SCAN", "program": "UPET 0.3.1, and the DFT code"}, "notes": ["The remaining notes are on the crystal's structure and ground state.", "The gap in r²SCAN is typically 20 to 30% too narrow, by our tests."], "structure": {"cell": {"a": 5.144, "b": 5.322, "c": 10.43, "alpha": 89.94, "beta": 89.92, "gamma": 80.59}, "sites": [["Hf", "2i", 0.2236, 0.2091, 0.2291], ["Zr", "2i", 0.2233, 0.2091, 0.7292], ["Zr", "2i", 0.2245, 0.7098, 0.021], ["Zr", "2i", 0.224, 0.7095, 0.5214], ["O", "2i", 0.0488, 0.9766, 0.8782], ["O", "2i", 0.0497, 0.4786, 0.8709], ["O", "2i", 0.052, 0.9795, 0.3781], ["O", "2i", 0.0527, 0.4774, 0.3706], ["O", "2i", 0.4295, 0.3435, 0.583], ["O", "2i", 0.4305, 0.3447, 0.0842], ["O", "2i", 0.4308, 0.8467, 0.1667], ["O", "2i", 0.4322, 0.8427, 0.6669]], "relaxed_in": "r²SCAN", "starting_structure": "an ordered model of a disordered alloy, made by putting other elements into a structure from the Materials Project or the Crystallography Open Database and relaxing it with the learned potential PET-OMat"}, "ground_state": {"method": "r²SCAN", "program": "dft", "energy_above_hull_meV_per_atom": 0, "magnetic_order": "none"}, "notes_on_the_results": {"notes": ["No barrier is given for interstitial O, since the search in the learned potential failed to reach the saddle of a hop that may decide the barrier, and a second search, in PET-OMat, gave no sound path either. So DFT had no sound path to calculate. The search ran in the learned potential PET-MAD, in a supercell of 96 atoms that repeats every 10.6 Å, with the crystal's lattice held. The interstitial and its saddles were then relaxed again in a cell of 288 atoms (14.6 Å), whose energies are given. The potential has no notion of charge. The interstitial can rest in several forms. Form A is at (0.37, 0.27, 0.53), with 3 Zr at 2.21 to 2.37 Å and 1 O at 1.47 Å. Form B, which is 0.02 eV higher, is at (0.37, 0.27, 0.03), with 2 Zr at 2.20 to 2.35 Å and 1 O at 1.48 Å. Form C, which is 0.03 eV higher, is at (0.38, 0.74, 0.21), with 2 Zr at 2.20 to 2.24 Å and 1 O at 1.48 Å. Form D, which is 0.04 eV higher, is at (0.62, 0.24, 0.28), with 1 Hf at 2.19 Å and 1 O at 1.48 Å. Energies are counted from the interstitial's lowest form. The interstitial's lowest hops are one from form B to form D, in which 2 atoms move together, by 3.48 and 2.34 Å, with its saddle at 0.37 eV (1.06 in the smaller cell); one from form A to form C, in which 2 atoms move together, by 3.34 and 2.62 Å, at 0.41 eV (1.05 in the smaller cell); one from form A to form C, in which 2 atoms move together, by 3.34 and 2.36 Å, at 0.43 eV (1.12 in the smaller cell); one from form A to form C, in which 2 atoms move together, by 3.46 and 2.36 Å, at 0.47 eV (1.11 in the smaller cell); one from form A to form D, in which 2 atoms move together, by 3.46 and 2.60 Å, at 0.47 eV (1.11 in the smaller cell). Of 80 candidate hops, 14 were followed to a saddle, and 4 of those proved to be several hops in a row. As the potential relaxes them, without DFT, the hops that it followed to a saddle cross the crystal along b at 0.47 eV, which fails a check and may be far off. That figure doesn't count as a value. Halfway along, and roughly relaxed by the potential in the smaller cell, 2 hops whose saddles weren't reached lie at 0.27 eV and 0.30 eV. The search broke down there, so that is no result. Their bands had their highest images at 0.70 eV and 2.04 eV when given up, which is no result either. The search was then repeated with PET-OMat as the potential. As the potential relaxes them, without DFT, the hops that it followed to a saddle cross the crystal along b at 0.37 eV, which fails a check and may be far off. That figure doesn't count as a value. Halfway along, and roughly relaxed by the potential in the smaller cell, 3 hops whose saddles weren't reached lie at 0.31 eV, 0.32 eV and 0.42 eV. The search broke down there, so that is no result. Their bands had their highest images at 0.90 eV, 7.66 eV and 8.91 eV when given up, which is no result either. Every barrier, place, length and energy here, but the perfect crystal's, comes from structures that the learned potential relaxed and DFT didn't. Fixed settings of the search for hops, unless a run says otherwise: BFGS relaxes the defect's forms to 0.015 eV/Å or for 150 steps, whichever comes first. Each hop is first relaxed halfway along, in up to 5 of the roomiest ways past the atoms in between. Only hops that may bear on a barrier, and a few more, get a band, by one of those ways. Another way gets one only if its middle lies below that band's top, so a lower way can be missed. A band starts with 5 to 9 images between its ends, and has springs of 1 eV/Å² and the improved tangent. FIRE moves it to 0.3 eV/Å or for 25 steps, and then, with its top image climbing and looser limits for the others, to 0.04 eV/Å or for 80 steps. A band that passes a resting place is split there. A top image that hasn't settled is then moved on its own, by BFGS. A hop is given up if its ends relax to other places, if over 0.12 eV/Å is left on its top image, or if an atom jumps over 2.2 Å between images. In a larger cell BFGS relaxes each form and saddle to 0.01 eV/Å or for 110 steps, with a saddle kept from moving along its band. Any band still running 120 minutes into the search is stopped, and so is any relaxation at 180 minutes. Within one search, any second potential only recalculates the energies, with no atom moved, and its figures aren't given here."]}, "run_times": {"this_calculation": ["The learned potential PET-MAD, relaxations and nudged elastic bands for an interstitial's hops, then single points of the smaller cell in PET-OMat (97 atoms, at least 14 paths, minima and saddles relaxed again with 289 atoms): 2.1 h on 16 vCPUs (AMD EPYC).", "The learned potential PET-OMat, relaxations and nudged elastic bands for an interstitial's hops, then single points of the smaller cell in PET-MAD (97 atoms, at least 16 paths, minima and saddles relaxed again with 289 atoms): 2.0 h on 16 vCPUs (Intel Xeon).", "Together these used 66 vCPU-hours."]}}